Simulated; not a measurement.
{"series": "Pt(CH2)(CH3)(cod)* (cod is 1,5-cyclooctadiene, C8H12), on the clean faces of conductors", "what_changes": "the face", "about": "These values are gathered from the members' own records, and the series may have further members that aren't given here. A pair of members is compared in the methods that have both. The methods disagree on it if two put it in opposite orders, each by more than any stated margin, and it's otherwise too close to tell if one is within that margin. Signs are counted likewise. A percentage is null where the mean size is within the margin. Agreement between methods doesn't show that they're right.", "quantities": [{"quantity": "the energy of Pt(solid) + 10 CH4(g) → Pt(CH2)(CH3)(cod)* + 11.5 H2(g), in eV", "methods_and_checks": ["Plane-wave PAW DFT. rev-vdW-DF2 made the structures and vibrations, from starts that learned potentials proposed, and r²SCAN+rVV10, optB88-vdW and RPBE are single points on those structures. optB88-vdW is close kin to rev-vdW-DF2, so their agreement shows little, and RPBE has no dispersion, so it binds large fragments too weakly. A star marks what is adsorbed. Each fragment is alone in its cell on a clean face, where a film that grows is crowded and rough. Energies are electronic, with no zero-point energy unless they say so. Against 9 binding energies of H, O and small molecules on Ru, Rh and Ir, derived from measurements, the mean absolute error was 0.33 eV (29% of the mean size) in rev-vdW-DF2, 0.49 (43%) in r²SCAN+rVV10, 0.33 (29%) in optB88-vdW and 0.29 (25%) in RPBE. In rev-vdW-DF2, all of them were too strong. RPBE's error is mostly that of NH₃ and two alkanes, which it binds too weakly or not at all. In rev-vdW-DF2, 7 differences between them of over 0.2 eV (0.61 on average) were 25% off, and 100% had the right sign. So rev-vdW-DF2 missed our pass mark (0.2 eV and 25%, with differences under 50% off and 85% right in sign). Trends between faces are barely tested. No measured case had a halogen, a precursor or a large ligand, or was on Mo or a compound. In all 26 whole reactions that were checked against tabulated enthalpies (of metal halides, carbonyls and RuO₄), all four methods put the way from the gaseous precursor to the film too far uphill, by a mean 1.6 to 1.9 eV a molecule (47% to 57% of the mean size). Their spread doesn't show this error, and how it's shared among the steps is unknown."], "members": [{"member": "Pt(111)", "note": "It has a ring that lies on the slab, and holds its Pt by only one carbon, so it's well on the way to splitting.", "rev-vdW-DF2": 8.12, "r²SCAN+rVV10": 8.6, "optB88-vdW": 8.04, "RPBE": 12.04}, {"member": "PtSi(011)", "rev-vdW-DF2": 7.75, "r²SCAN+rVV10": 8.25, "optB88-vdW": 7.69, "RPBE": 10.99}], "agreement": {"margin": 0.05, "all methods but RPBE": {"on_each_member's_sign": {"agree": 2, "disagree": 0}, "on_each_pair's_order": {"agree": 1, "disagree": 0}}, "all methods": {"on_each_member's_sign": {"agree": 2, "disagree": 0}, "on_each_pair's_order": {"agree": 1, "disagree": 0}}, "r²SCAN+rVV10 against rev-vdW-DF2": {"on_each_member's_sign": {"agree": 2, "disagree": 0}, "on_each_pair's_order": {"agree": 1, "disagree": 0}, "mean_difference": 0.49, "mean_absolute_difference_as_percent_of_the_mean_size": 6.2, "mean_absolute_difference_in_changes_between_members_as_percent_of_their_mean_size": 5.4}, "optB88-vdW against rev-vdW-DF2": {"on_each_member's_sign": {"agree": 2, "disagree": 0}, "on_each_pair's_order": {"agree": 1, "disagree": 0}, "mean_difference": -0.07, "mean_absolute_difference_as_percent_of_the_mean_size": 0.9, "mean_absolute_difference_in_changes_between_members_as_percent_of_their_mean_size": 5.4}, "RPBE against rev-vdW-DF2": {"on_each_member's_sign": {"agree": 2, "disagree": 0}, "on_each_pair's_order": {"agree": 1, "disagree": 0}, "mean_difference": 3.58, "mean_absolute_difference_as_percent_of_the_mean_size": 45.1, "mean_absolute_difference_in_changes_between_members_as_percent_of_their_mean_size": 183.8}}}]}